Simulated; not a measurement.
{"formula": "AuCl", "space_group": "P4_2/ncm", "property": "refractive index and optical absorption", "method": {"name": "r²SCAN+rVV10 by independent particles, moved to HSE06's gap, without excitons, local fields, phonons or spin–orbit coupling", "program": "dft", "known_error": "In our tests on 54 crystals with direct gaps over 1.2 eV, it missed the refractive index measured below the gap by 3% on average, while Abbe numbers were about a quarter too high, and absorption near the edge was often only half the measured."}, "notes": ["Local fields would lower the index and the absorption most for light polarised perpendicular to its layers. In our tests on four layered semiconductors, that index less the one within the layers was 0.2 to 0.6 too high, so a large birefringence may be half the real one, and a small one many times too small or of the wrong sign. If p, d or f levels of Au form a band edge, spin–orbit coupling mixes them, which can brighten a weak or forbidden transition, though not one that parity forbids, and can shrink the spread between polarisations.", "The onsets share the error of HSE06's gap. In our tests on 150 semiconductors to which it gave 1 to 4 eV, HSE06 missed the measured gap by 0.3 eV on average, and was up to about 1 eV too narrow in ionic ones.", "Coordinates of k are in the reciprocal axes of the conventional cell.", "The remaining notes are on the crystal's structure and ground state.", "In our tests on compounds of Rh, Ir, Pd, Pt or Au with oxygen or a halogen, the gap in r²SCAN+rVV10 was typically 30 to 50% narrower than HSE06's, which may itself be too wide."], "caution": "Some of these results are doubtful; see the notes after them.", "values": {"refractive_index_at_long_wavelengths": 2.3, "electronic_permittivity": 5.27, "refractive_index_at_589_nm": 2.41, "refractive_index_at_589_nm_by_polarisation": {"across c": 2.48, "along c": 2.26}, "birefringence_at_long_wavelengths": 0.162, "birefringence_at_589_nm": 0.225, "abbe_number": 14, "onset_of_direct_absorption_at_1_per_μm_eV": 3.26, "onset_above_band_gap_eV": 0.34, "onset_of_direct_absorption_at_10_per_μm_eV": 3.92, "direct_absorption_at_589_nm_per_μm": 0, "efficiency_of_an_ideal_solar_cell_0.5_μm_thick_by_direct_absorption_percent": 3.2}, "structure": {"origin_choice": 2, "cell": {"a": 4.225, "c": 10.873}, "sites": [["Au", "4c", 0, 0, 0.5], ["Cl", "4e", 0.25, 0.25, 0.1649]], "relaxed_in": "r²SCAN+rVV10", "starting_structure": "a calculated one from the Alexandria database"}, "ground_state": {"method": "r²SCAN+rVV10", "program": "dft", "energy_above_hull_meV_per_atom": 18, "magnetic_order": "none"}, "notes_on_the_results": {"notes": ["Every transition is moved up by 0.82 eV, which makes the least direct gap 2.92 eV, as in HSE06. That is also its band gap.", "The transition across r²SCAN+rVV10's least direct gap, at a point near k = (0, 0, 0.15), is weak: its Kane energy 2|p|²/m is 0.14 eV, as a mean over polarisations (0.20 across c and 0.00 along c). That is summed over the 2 transitions within about 0.03 eV of the lowest. The first transition at that point whose mean Kane energy is 1 eV or more lies 1.26 eV higher.", "Direct absorption that is under 1 per μm, but can still matter in a thick piece, begins at the least direct gap of 2.92 eV.", "Some polarisation reaches 1 per μm at 3.12 eV, and at 3.44 eV all of them do, a spread of 0.33 eV. By axis, it is first reached at 3.12 eV across c and 3.44 eV along c.", "Up to 10 eV, the mean ε₂, smoothed by 0.1 eV, has peaks of 6.6 at 4.9 eV, 7.7 at 6.0 eV and 7.0 at 8.4 eV.", "Sunlight (AM1.5G) offers 2.3 mA/cm² above the band gap of 2.92 eV, of which a film 500 nm thick on a mirror, with no reflection at its front, absorbs 1.3. With only the radiative loss of a perfect absorber with that gap, a film's efficiency would be 3.2%.", "Spin–orbit coupling, which is left out, narrows the least direct gap by 0.08 eV, and may move the onsets by as much.", "The remaining notes are on the crystal's structure and ground state.", "Another structure of this formula, one from the Materials Project in space group I4_1/amd, lies 9 meV per atom below the crystal."]}, "run_times": {"this_property": ["HSE06 single point with band energies (8 atoms, 64 k-points, bands at 2 k-points): 15 s on 16 vCPUs (Intel Xeon).", "r²SCAN+rVV10 single point with independent-particle optics (8 atoms, 100 k-points, 50-point k-mesh for the optics, 89 bands, k·p interpolation between the k-points): 22 s on 4 vCPUs (Intel Xeon).", "r²SCAN+rVV10 single point with independent-particle optics (8 atoms, 100 k-points, 1 k-point for the optics, 15 empty bands): 11 s on 4 vCPUs (Intel Xeon).", "Together these used 6.2 vCPU-minutes."]}}